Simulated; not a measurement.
{"formula": "La2ScInO6", "space_group": "P2_1/c", "property": "electric field gradients and quadrupole couplings", "method": {"name": "r²SCAN", "program": "dft", "known_error": "In our tests on 74 crystals, 83 quadrupole couplings of various elements lay typically 10% from the measured ones, and within 25% four times in five, though small ones can be far off."}, "notes": ["The gradients are for atoms at rest. Vzz is the tensor's principal value of largest size. A coupling is the size of eQVzz/h, for the isotope's tabulated quadrupole moment Q (Stone, IAEA, INDC(NDS)-0833, 2021). A site's number counts its element's sites in the structure's order.", "Spin–orbit coupling is left out, which can move the gradients at and beside In. In our tests it moved some heavy elements' by next to nothing, and Bi's in Bi₂Se₃ by over half.", "The remaining notes are on the crystal's structure and ground state.", "The gap in r²SCAN is typically 20 to 30% too narrow, by our tests."], "caution": "Some of these results are doubtful; see the notes after them.", "structure": {"cell": {"a": 5.706, "b": 5.872, "c": 9.969, "beta": 124.92}, "sites": [["La", "4e", 0.2638, 0.0488, 0.7507], ["Sc", "2a", 0, 0, 0], ["In", "2d", 0.5, 0, 0.5], ["O", "4e", 0.1403, 0.0385, 0.2457], ["O", "4e", 0.2536, 0.7056, 0.0574], ["O", "4e", 0.3504, 0.1971, 0.0545]], "relaxed_in": "r²SCAN", "starting_structure": "a calculated one from the Alexandria database"}, "values": {"sites": {"La": {"Vzz_1e21_V_per_m2": -13.1, "asymmetry": 0.16, "isotope": "139La", "quadrupole_coupling_size_MHz": 65.3, "highest_NQR_line_MHz": 14.0}, "Sc": {"Vzz_1e21_V_per_m2": -0.73, "asymmetry": 0.88, "isotope": "45Sc", "quadrupole_coupling_size_MHz": 3.87, "highest_NQR_line_MHz": 0.761}, "In": {"Vzz_1e21_V_per_m2": 1.87, "asymmetry": 0.72, "Vzz_axis": "at 71° to its shortest bond (to O)", "isotope": "115In", "quadrupole_coupling_size_MHz": 34.9, "highest_NQR_line_MHz": 5.56}, "O1": {"Vzz_1e21_V_per_m2": 3.12, "asymmetry": 0.34, "isotope": "17O", "quadrupole_coupling_size_MHz": 1.93, "highest_NQR_line_MHz": 0.568}, "O2": {"Vzz_1e21_V_per_m2": 2.89, "asymmetry": 0.97, "isotope": "17O", "quadrupole_coupling_size_MHz": 1.79, "highest_NQR_line_MHz": 0.475}, "O3": {"Vzz_1e21_V_per_m2": -2.84, "asymmetry": 0.92, "isotope": "17O", "quadrupole_coupling_size_MHz": 1.76, "highest_NQR_line_MHz": 0.472}}}, "ground_state": {"method": "r²SCAN", "program": "dft", "energy_above_hull_meV_per_atom": 0, "magnetic_order": "none"}, "notes_on_the_results": {"notes": ["By Löwdin's projections, In's p orbital along the axis of Vzz holds 0.42 electrons, and the two across it 0.44 each on average. These counts move charge from anions to cations, so they compare only between sites with like neighbours, and to about 0.03 electron. In our tests an imbalance of under 0.2 electron followed the gradient poorly.", "Where the asymmetry is near 1, Vzz's sign and axis say little."]}, "run_times": {"this_property": ["r²SCAN single point with electric field gradients (20 atoms, 150 k-points): 11 s on 16 vCPUs (AMD EPYC).", "r²SCAN single point (20 atoms, 150 k-points): 15 s on 16 vCPUs (AMD EPYC).", "Together these used 6.9 vCPU-minutes."]}}